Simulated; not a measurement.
{"title": "Diffusion of Fe through Ag, by vacancies", "series": ["Fe in elemental metals, on the host's site", "Guests in Ag, on the host's site"], "method": "Plane-wave PAW DFT in our DFT code, in a neutral periodic cell of the ideal crystal, of fixed size, at 0 K, with no zero-point energy or spin–orbit coupling. The learned potential PET-MAD-S 1.6 proposed starting structures, and gives none of the values. r²SCAN relaxed them with quicker settings: a 2×2×2 k-mesh, a smearing of 0.2 eV, coarser grids, larger cores for a host's late metals, and plane waves that fade out around 390 eV. r²SCAN's energies are single points at those structures, on a 6×6×6 mesh (interpolated from a coarser one) with that cutoff at 510 eV and a search for lower electronic and magnetic states, and are extrapolated from a smearing of 0.1 eV to none. PBEsol, RPBE and optB86b-vdW gave single points on the coarse mesh, with spin only where r²SCAN has moments and with those structures stretched to each one's own lattice, and take r²SCAN's correction for the mesh.", "search": "The potential found 3 forms and tried 25 paths between them. r²SCAN then made 4 relaxations, screened the saddles that could matter by single points, and made 3 climbing-image elastic bands, from bent starts. No saddle's vibrations were calculated. The search allows one vacancy, within 5.3 Å of the guest, and at most one host atom on a wrong site, so it leaves out clusters of vacancies. This is diffusion through the perfect lattice, while in a real film grain boundaries are often much faster.", "definitions": "The migration barrier is the highest saddle of the lowest path found on which the guest can travel without end, over the defect's lowest form. The pair has to travel as a whole, so the vacancy must also get round the guest, or leave it and come back. A binding energy is positive where the two attract. The activation energies are the highest saddle over the lone guest on its site, with and without the cost of making the vacancy, and hold at low temperature while few guests are paired. But where a vacancy costs less than the binding energy, most guests on these sites are paired in equilibrium, so the one with equilibrium vacancies counts from the pair, and equals the migration barrier. Clusters aren't allowed for. A guest that prefers another sort of site has to pay that difference too. A removed host atom joins the host. A relaxation volume is by how much the defect would swell a free crystal, and directions are on the conventional cell's three axes.", "known_errors": "Against measurements, the main method's activation energies were 7% off on average (0.23 eV, and at worst 32% too low, for Pt in Pt) for self-diffusion in 9 metals, and 6% off on average (0.22 eV, and at worst 17% too high, for Al in Zr) for 14 solutes in Ni, W, Ti and Zr. Differences between guests in one host were off by 0.28 eV, which is 74% of their mean size, and 10 of the 11 over 0.3 eV had the right sign. That misses our mark for the differences. The barrier wasn't checked apart from the other terms. In tests, a final mesh 1.6 times as dense moved 9 barriers by 0.01 eV on average (0.4% of their size, and 0.03 eV at most), and 21 vacancies' formation energies by 0.03 eV on average (1.4% of their size, and 0.13 eV at most). Cells of twice the size moved 14 barriers by 0.09 eV on average (3.0% of their size, and 0.39 eV at most), and 12 vacancies' formation energies by 0.07 eV on average (2.3% of their size, and 0.29 eV at most). VASP in our DFT code's place moved 7 barriers by 0.01 eV on average (0.3% of their size, and 0.02 eV at most), and 4 vacancies' formation energies by 0.01 eV on average (0.3% of their size, and 0.02 eV at most). The search can miss a lower path or form. Of 53 routes that a test searched again, twice as hard and with other potentials, 4 ended with a saddle or a resting form over 0.1 eV lower, and 2 with one that much higher, by up to 23% of the barrier. Binding energies are less sure in proportion. The denser mesh moved 7 of them by 0.03 eV on average (9% of their size, and 0.06 eV at most), and the larger cells moved 10 by 0.04 eV (10%, and 0.14 eV at most).", "host": {"name": "Ag", "structure": "face-centred cubic", "space_group": "Fm-3m (225)", "r²SCAN lattice constants, Å": [4.105, 4.105, 4.105], "r²SCAN bulk modulus, GPa": 104, "supercell": "108 sites, at least 12.31 Å from their images"}, "values": {"migration barrier, eV": {"r²SCAN": 0.69, "PBEsol": 0.86, "RPBE": 0.67, "optB86b-vdW": 0.78}, "vacancy's formation energy, eV": {"r²SCAN": 0.84, "PBEsol": 0.99, "RPBE": 0.64, "optB86b-vdW": 0.95}, "activation energy with equilibrium vacancies, eV": {"r²SCAN": 1.52, "PBEsol": 1.87, "RPBE": 1.29, "optB86b-vdW": 1.72}, "binding energy of the lowest pair, eV": {"r²SCAN": 0.0, "PBEsol": -0.02, "RPBE": 0.02, "optB86b-vdW": 0.01}, "activation energy at a fixed concentration of vacancies, eV": {"r²SCAN": 0.68, "PBEsol": 0.88, "RPBE": 0.66, "optB86b-vdW": 0.78}, "r²SCAN binding energy of a pair 5.03 Å apart, partly with the quicker settings, eV": 0.0, "the path's highest hop that moves the guest": {"in which": "the guest moves 2.89 Å", "its top over the lowest pair, eV": {"r²SCAN": 0.69, "PBEsol": 0.86, "RPBE": 0.67, "optB86b-vdW": 0.78}}, "directions": "That barrier is for travel in all three dimensions.", "agreement": "r²SCAN, PBEsol, RPBE and optB86b-vdW put the migration barrier from 0.67 to 0.86 eV, a spread of 28% of r²SCAN's value."}, "rates": {"about": "Each is log₁₀ of a rate in s⁻¹, as ν exp(−E/kT) with that functional's energy. ν is 2.5 THz, the frequency in a sine-shaped well of the limiting hop's r²SCAN height, length and mass. That leaves out the entropy and the number of equivalent hops, which can add two or more decades, and an error of 0.1 eV is 0.75 decades at 400 °C.", "one pair's passages over the highest saddle": {"100 °C": {"r²SCAN": 3.2, "PBEsol": 0.8, "RPBE": 3.3, "optB86b-vdW": 1.8}, "400 °C": {"r²SCAN": 7.3, "PBEsol": 6.0, "RPBE": 7.4, "optB86b-vdW": 6.5}, "800 °C": {"r²SCAN": 9.2, "PBEsol": 8.4, "RPBE": 9.2, "optB86b-vdW": 8.7}}, "one guest atom's, with equilibrium vacancies": {"100 °C": {"r²SCAN": -8.2, "PBEsol": -12.9, "RPBE": -5.1, "optB86b-vdW": -10.8}, "400 °C": {"r²SCAN": 1.0, "PBEsol": -1.6, "RPBE": 2.7, "optB86b-vdW": -0.5}, "800 °C": {"r²SCAN": 5.2, "PBEsol": 3.6, "RPBE": 6.3, "optB86b-vdW": 4.3}}}, "the lowest form, in r²SCAN": {"form": "The guest is on a site of Ag, 0.01 Å from its centre. Empty site: Ag (4.1 Å from the guest).", "guest's nearest atoms' distances, Å": {"Ag": [2.84, 2.84, 2.86, 2.86, 2.86, 2.87, 2.87, 2.87, 2.88, 2.88, 2.88, 2.88]}, "guest's Bader charge, e": 0.52, "guest's Bader volume, Å³": 13.6, "guest's moment, μB": 3.14, "relaxation volume, Å³": -9.0, "atoms around the guest (x y z from it, Å)": "Ag 2.01 0.00 -2.01; Ag -2.01 0.00 2.01; Ag -0.01 -2.05 -2.00; Ag -2.00 -2.05 -0.01; Ag 0.01 -2.05 2.00; Ag 2.00 -2.05 0.01; Ag -2.03 0.00 -2.03; Ag 2.03 0.00 2.03; Ag -0.01 2.04 -2.02; Ag 0.01 2.04 2.03; Ag -2.03 2.04 -0.01; Ag 2.03 2.04 0.01"}, "the highest saddle, in r²SCAN": {"on a hop in which": "the guest moves 2.89 Å", "guest's nearest atoms' distances, Å": {"Ag": [2.61, 2.62, 2.62, 2.62, 3.09, 3.11, 3.12, 3.12]}, "guest's Bader charge, e": 0.55, "guest's Bader volume, Å³": 16.6, "guest's moment, μB": 3.24, "relaxation volume, Å³": -5.7, "atoms around the guest (x y z from it, Å)": "Ag -1.03 1.05 2.17; Ag 1.05 -1.04 2.16; Ag -1.02 1.04 -2.17; Ag 1.04 -1.04 -2.17; Ag -2.94 0.95 -0.01; Ag -0.94 2.96 -0.01; Ag 0.96 -2.96 -0.01; Ag 2.97 -0.95 -0.01"}, "path": {"about": "Energies here are r²SCAN's with the quicker settings, over form A, which is the lowest with the final ones. These hops can be repeated without end, and each round advances the guest by 1.45 Å along [1 0 -1] on average.", "forms": {"A": {"energy, eV": 0.0, "form": "The guest is on a site of Ag, 0.01 Å from its centre. Empty site: Ag (4.1 Å from the guest)."}, "B": {"energy, eV": 0.0, "form": "The guest is on a site of Ag, 0.02 Å from its centre. Empty site: Ag (5.0 Å from the guest)."}, "C": {"energy, eV": 0.05, "form": "The guest is on a site of Ag, 0.01 Å from its centre. Empty site: Ag (2.9 Å from the guest)."}}, "hops": [{"from": "A", "to": "B", "in which": "an atom of Ag moves 2.83 Å", "top, eV": 0.56}, {"from": "B", "to": "C", "in which": "an atom of Ag moves 2.84 Å", "top, eV": 0.62}, {"from": "C", "to": "C", "in which": "the guest moves 2.89 Å", "top, eV": 0.67}, {"from": "C", "to": "B", "in which": "an atom of Ag moves 2.84 Å", "top, eV": 0.62}, {"from": "B", "to": "A", "in which": "an atom of Ag moves 2.83 Å", "top, eV": 0.56}]}, "run_times": ["r²SCAN relaxation of the perfect supercell, in our DFT code (108 atoms): 87 s on 16 vCPUs (AMD EPYC).", "r²SCAN single points at the full cutoff, on the fine mesh with a search for lower electronic states, and on the coarse mesh, in our DFT code, 8 runs (107 to 108 atoms): 41 to 150 s each on one H100.", "single points in PBEsol, RPBE, optB86b-vdW, in our DFT code, 4 runs (107 to 108 atoms): 11 to 232 s each on one H100.", "relaxations of a reference crystal or molecule in each functional, in our DFT code, 4 runs (1 to 2 atoms): 8 to 20 s each on 8 vCPUs (AMD EPYC).", "a search for forms and paths with the learned potential PET-MAD-S 1.6, which only proposes structures (107 atoms): 464 s on 8 vCPUs (Intel Xeon).", "a stretch of the search for the lowest path, which is many r²SCAN relaxations and elastic bands, in our DFT code (107 atoms): 506 s on one H100.", "a search for single sites' forms with the learned potential PET-MAD-S 1.6, which only proposes structures, 2 runs (107 to 108 atoms): 128 to 145 s each on 4 vCPUs (Intel Xeon).", "r²SCAN relaxations of one site, in our DFT code, 2 runs (107 to 108 atoms): 76 to 1,573 s each on 8 vCPUs (AMD EPYC, AMD EPYC 9755)."]}